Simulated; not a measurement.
{"formula": "Gd5CoSb2", "space_group": "Pnma", "property": "Mössbauer parameters", "of": {"nucleus": "121Sb"}, "method": {"name": "r²SCAN+rVV10", "program": "dft", "known_error": "In our tests its isomer shifts missed 16 measured ones by 0.5 mm/s on average, and its quadrupole couplings missed 83 measured ones of various elements, three of them Sb's, by 10% in the median."}, "notes": ["The parameters are for atoms at rest. Velocities are for the γ ray of 37.13 keV. The coupling is eQVzz, for the ground level's tabulated quadrupole moment Q of −543 mb (Stone, IAEA, INDC(NDS)-0833, 2021).", "The hyperfine field rests on the calculated magnetic order, leaves out its orbital and dipolar parts, and isn't given as a value. At Sb in Pd₂MnSb it was 15% too large (Phys. Rev. C 13, OSTI 7362589).", "The isomer shift is against InSb, from the density at the nucleus by a straight line that is fitted to the measured shifts of 16 sites. In our tests that line put InSb itself at +0.47 mm/s, and not at zero. How well it ranks similar crystals hasn't been tested.", "Spin–orbit coupling is left out, which can move the gradients at and beside Gd and Sb. In our tests it moved some heavy elements' by next to nothing, and Bi's in Bi₂Se₃ by over half.", "The gradients are those of the magnetic state, whose order, uneven filling of the orbitals or slight distortion can give a site a gradient or an asymmetry that the structure's symmetry forbids.", "Where the asymmetry is near 1, the signs and Vzz's axis say little.", "The remaining notes are on the crystal's structure and ground state.", "r²SCAN+rVV10 can give a metal moments that are too large, or that the real one lacks, and can choose the wrong order."], "structure": {"cell": {"a": 12.084, "b": 9.003, "c": 7.922}, "sites": [["Gd", "4c", 0.0022, 0.25, 0.0529], ["Gd", "4c", 0.1933, 0.25, 0.6198], ["Gd", "4c", 0.2947, 0.25, 0.1524], ["Gd", "8d", 0.067, 0.5416, 0.3145], ["Co", "4c", 0.015, 0.25, 0.4183], ["Sb", "8d", 0.1731, 0.0083, 0.9253]], "relaxed_in": "r²SCAN+rVV10", "starting_structure": "a calculated one from the Open Quantum Materials Database"}, "values": {"sites": {"Sb": {"isomer_shift_mm_per_s": 1.71, "quadrupole_coupling_mm_per_s": -1.78, "Vzz_1e21_V_per_m2": 4.07, "asymmetry": 0.95, "Vzz_axis": "at 87° to its shortest bond (to Gd)", "contact_hyperfine_field_T": null}}}, "ground_state": {"method": "r²SCAN+rVV10", "program": "dft", "energy_above_hull_meV_per_atom": 0, "magnetic_order": "ferrimagnetic"}, "notes_on_the_results": {"notes": ["At Sb the calculation gives a contact hyperfine field of −21.9 T, counted as positive along the crystal's net spin moment.", "By Löwdin's projections, Sb's valence shell holds 1.48 s and 3.87 p electrons, of which the p orbital along the axis of Vzz holds 1.28 electrons, and the two across it 1.29 each on average. These counts move charge from anions to cations, so they compare only between sites with like neighbours, and to about 0.03 electron. In our tests an imbalance of under 0.2 electron followed the gradient poorly. In a few test crystals an s electron was worth about −19 mm/s of shift, and a p electron +1."]}, "run_times": {"this_property": ["r²SCAN+rVV10 single point with electric field gradients, 2 runs (32 atoms, spin-polarised): 3.2 min (72 k-points) and 11 min (120 k-points) on 16 vCPUs.", "r²SCAN+rVV10 single point (32 atoms, 96 k-points, spin-polarised): 11 min on 16 vCPUs (Intel Xeon).", "Together these used 6.7 vCPU-hours."]}}